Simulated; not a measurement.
{"formula": "Nd3InC", "space_group": "Pm-3m", "property": "Seebeck coefficient against doping and temperature", "of": {"carriers": "electrons"}, "method": {"name": "Boltzmann equation at a constant relaxation time, on HSE06's bands without spin–orbit coupling, as our own script fitted them to its levels and r²SCAN's", "program": "Our DFT code and BoltzTraP2 26.3.1", "known_error": "In our tests on five undoped semimetals at 300 K, it had the wrong sign in two, and missed the measured coefficients by 8 to 79 μV/K, while it gave another, Fe₂VAl, a false gap of about 1 eV. In later tests with our DFT code on ScAs and WSi₂, whose bands overlap by over 1 eV, it had the right signs, and missed their small coefficients by up to 7 μV/K. Our only test on a doped crystal whose bands overlap by over 0.1 eV in r²SCAN was Cu₃SbSe₄, which is really a semiconductor, and there it missed measured coefficients by up to 370 μV/K. Those tests were with spin–orbit coupling."}, "notes": ["BoltzTraP2 interpolated the bands from 225 k-points that symmetry leaves distinct, and misses further points near the edges by about 3 meV.", "Each mass is that of one parabolic band with as many electrons and the same conductivity or Seebeck coefficient. Those are of the electrons alone, and count the undoped crystal's own among them.", "While one sign of carrier conducts, the coefficient depends on how the relaxation time changes with energy, and not on its length. The second set of values has scattering in proportion to the density of states, which in doped crystals missed measurements by more, nearly always falling short, and sometimes had the wrong sign. Among undoped semimetals it had the measured sign in CoSi, NbP, NbAs, TaAs and ScAs, but on r²SCAN's bands not in Fe₂VAl.", "Doping only moves the Fermi level in the static crystal's bands, which is crude at 10²¹ per cm³. Phonon drag and polarons are left out, and whether the crystal can be so doped or so heated isn't calculated.", "The remaining notes are on the crystal's structure and ground state.", "Nd is calculated as trivalent, with its 4f electrons held in the core, so their moment and levels are left out. Its PAW file is pslibrary's, regenerated with an added f projector that was set by agreement with VASP."], "caution": "Some of these results are doubtful; see the notes after them.", "values": {"net_doping_per_cm3": [1e+18, 1e+19, 1e+20, 1e+21], "seebeck_coefficient_microvolt_per_K": {"300 K": [39, 31, -45, -48], "600 K": [49, 47, 22, -74], "900 K": [50, 48, 35, -63]}, "seebeck_coefficient_with_scattering_by_density_of_states_microvolt_per_K": {"300 K": [28, 24, -22, -46], "600 K": [-3, -5, -23, -66], "900 K": [-21, -22, -30, -63]}, "conductivity_over_relaxation_time_1e18_per_ohm_m_s": {"300 K": [9.0, 8.9, 9.3, 38], "600 K": [23, 23, 22, 39], "900 K": [37, 36, 36, 44]}, "undoped_seebeck_coefficient_microvolt_per_K": {"300 K": 40, "600 K": 49, "900 K": 50}, "undoped_seebeck_coefficient_with_scattering_by_density_of_states_microvolt_per_K": {"300 K": 29, "600 K": -3, "900 K": -21}, "undoped_conductivity_over_relaxation_time_1e18_per_ohm_m_s": {"300 K": 9.0, "600 K": 23, "900 K": 37}, "undoped_carriers_of_each_sign_per_cm3": {"300 K": 8.5e+19, "600 K": 2.4e+20, "900 K": 4.2e+20}, "fermi_level_above_the_conduction_band_bottom_eV": {"300 K": [-0.02, -0.02, 0.0, 0.12], "600 K": [-0.02, -0.02, 0.0, 0.12], "900 K": [-0.01, -0.01, 0.0, 0.12]}, "conductivity_mass_in_electron_masses": {"300 K": [0.69, 0.69, 0.7, 0.73], "600 K": [0.73, 0.73, 0.73, 0.76], "900 K": [0.76, 0.77, 0.77, 0.8]}, "seebeck_mass_in_electron_masses": {"300 K": [3.0, 3.0, 2.9, 1.7], "600 K": [2.1, 2.1, 2.1, 1.6], "900 K": [1.8, 1.8, 1.8, 1.6]}, "highest_power_factor_over_relaxation_time_1e10_W_per_m_K2_s": {"300 K": 17, "600 K": 22, "900 K": 18}, "doping_at_that_power_factor_per_cm3": {"300 K": 5e+20, "600 K": 1e+21, "900 K": 1e+21}, "seebeck_coefficient_at_that_power_factor_microvolt_per_K": {"300 K": -94, "600 K": -74, "900 K": -63}, "with_a_coefficient_of_at_least_100_microvolt_per_K": {"highest_power_factor_over_relaxation_time_1e10_W_per_m_K2_s": {"300 K": 17}, "doping_at_that_power_factor_per_cm3": {"300 K": 4e+20}, "seebeck_coefficient_at_that_power_factor_microvolt_per_K": {"300 K": -100}}, "overlap_of_these_bands_eV": 0.01}, "structure": {"cell": {"a": 5.132}, "sites": [["Nd", "3c", 0, 0.5, 0.5], ["In", "1a", 0, 0, 0], ["C", "1b", 0.5, 0.5, 0.5]], "relaxed_in": "r²SCAN", "starting_structure": "a measured one from the Crystallography Open Database"}, "ground_state": {"method": "r²SCAN", "program": "our DFT code", "energy_above_hull_meV_per_atom": 0, "magnetic_order_without_4f_moments": "none"}, "notes_on_the_results": {"notes": ["The bands are r²SCAN's, corrected by a fit to HSE06's own levels at 96 k-points. Near the edges the fit misses a point that is left out of it by about 29 meV, on average.", "The bands have an overlap of 0.01 eV, against an overlap of 0.26 eV in r²SCAN. A narrow gap or an overlap can change much with the method, and these results with it. The 4f electrons of Nd are held in the core. That leaves out their moments, which would scatter the carriers, and their levels, which may lie in the gap and trap them.", "Within 0.3 eV of their bottom, the conduction bands have minima at a point near k = (0.19, 0, 0) (6 valleys, shared by 2 bands). Here k is in the reciprocal axes of the conventional cell. Near the valence band's top the fit misses one of HSE06's own levels by 73 meV. Near the conduction band's bottom the fit misses one of HSE06's own levels by 58 meV, so a valley there may be only the fit's, and the electrons' masses and coefficients may be well off. Valleys with a barrier of under 15 meV between them count as one.", "These bands leave out spin–orbit coupling, which our DFT code can't give with the PAW files that we made to hold 4f in the core. It would change the coefficient wherever it splits or moves a band's edge, and may well split the electrons', which several bands share. In VASP's r²SCAN, the bands have an overlap of 0.18 eV with it, and an overlap of 0.27 eV without.", "If the real crystal has a gap, even HSE06 may leave it too narrow or closed, since the structure was relaxed without one, which can move the bonds that set it.", "The undoped crystal's own electrons and holes change the coefficient by 10 μV/K or more up to 10²⁰ per cm³ at 300 K, up to 10²¹ at 600 K and up to 10²¹ at 900 K, and the second set's often at heavier doping and lower temperature too. Those values, of which some even have their sign reversed, hang on the overlap, and on giving electrons and holes the same relaxation time.", "The undoped values hang on the overlap, and the coefficient above all on the assumption that electrons and holes have the same relaxation time. At 600 and 900 K the two sets disagree even in its sign, so the bands alone don't settle it.", "The highest power factor is sought among the dopings of 10¹⁷ to 10²¹ per cm³ that give the coefficient the carriers' own sign, and leave the Fermi level within 0.5 eV of the overlap. At 600 and 900 K it is still rising at one of those limits. At 300, 600 and 900 K its coefficient is under 100 μV/K in size, so the carriers' own conduction of heat would leave a poor thermoelectric.", "The remaining notes are on the crystal's structure and ground state.", "Learned potentials relaxed some other structures of this formula and put them higher, and DFT didn't calculate them, so one may still be lower."]}, "run_times": {"this_property": ["Our DFT code, r²SCAN single point with band energies, 6 runs (5 atoms, 500 k-points): from 8 s (bands at 8 k-points) to 12 s (bands at 219 k-points) on 4 vCPUs (AMD EPYC), summing to 57 s.", "Gaussian-process model of a hybrid's correction to the bands, 5 runs: 1 to 2 s each on 4 vCPUs (AMD EPYC), summing to 9 s.", "Our DFT code, HSE06 single point with band energies, 4 runs (5 atoms, 54 k-points, light settings): from 1.7 min (bands at 20 k-points) to 2.9 min (bands at 28 k-points) on 16 vCPUs (AMD EPYC), summing to 9.1 min.", "BoltzTraP2, band interpolation and Boltzmann transport (5 atoms, 8 bands, 225 irreducible k-points): 7 s on 4 vCPUs (AMD EPYC).", "BoltzTraP2, band interpolation and search for valleys (5 atoms, 8 bands, 225 irreducible k-points): 7 s on 4 vCPUs (AMD EPYC).", "Together these used 2.5 vCPU-hours."]}}